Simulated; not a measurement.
{"film": "amorphous InGaZnO₄ of low density (5.24 g/cm³)", "defect": "an added water molecule", "series": "Water molecules in amorphous InGaZnO₄ of low density (5.24 g/cm³), from site to site", "method": "Plane-wave PAW DFT in our DFT code, at the one k-point (¼, ¼, ¼) and at the film's own fixed lattice. r²SCAN found the structures, with the middle of a smooth cutoff at 330 eV in the searches and then at 540 eV. HSE06, DD-PBE0 and HISS are single points at those structures, at 510 eV. DD-PBE0 has 1/ε∞ = 0.307 of exact exchange, by the film's calculated ε∞, and HISS is a double range-separated hybrid. An even number of electrons was relaxed without spin, and then tested for a lower magnetic state in r²SCAN, but not in the hybrids. \"HSE06, relaxed\" is no single point, but has each structure converged again in HSE06. At each charge DFT relaxed starting structures about the site. Where a first round of those gave a form of the wanted sort, with an even number of electrons, a learned potential proposed more. The lowest form of that sort was taken, which needn't be the lowest in the cell. Where hops were searched, it then settled, step by step, into any lower minimum that it reaches with its charge kept, either over less than 0.2 eV or, if that minimum is no hop away, by a way no higher than its lowest hop. The film wasn't annealed about it. Only the neutral molecule was searched, whole or split into two hydroxyls. For those, each H in turn was also tried on every O within 6 Å of the chosen one, so they needn't be neighbours. The first starts lay within about 3.5 Å of the chosen O, and were followed wherever they relaxed to. No dispersion correction was added, which would lower a molecule's energy in the film. Its turning and rattling are treated as harmonic vibrations, which is crude in a wide void. A formation energy counts from the free molecule at rest. The edges are from a 2×2×2 mesh through Γ. Electrons that spread over more than a quarter of the atoms are the band's, and give no value. Atoms' charges and spins, lengths and harmonic wavenumbers are r²SCAN's, the last with all but the defect's own atoms held. A free energy adds the ideal gases, those atoms' modes and an O₂'s spin states, less the chosen O's three modes for each O of the film that those atoms include or replace, and no other change in the film's vibrations or edges. To see whether the glass itself had relaxed, each of r²SCAN's forms was undone and relaxed, which can miss a gain. A form one hop away wasn't, and may include one. It's the end of a hop that was recorded, and others may end lower. In, Ga and Zn count as bonded to O, F or N within 2.65, 2.35 and 2.5 Å, and to Cl within 0.35 more. Two anions are bonded within 2.1 Å, or 2.3 with Cl. A metal's count of O leaves out an added O₂. Its bond to O is broken or made if it passes that length by 0.15 Å on both sides. Coordinates are in Å from the middle of the defect's anions, or from the O that has most of a lone hole, as are a form's distances to the chosen site and to other forms. The film's change leaves out any atom that is added or taken out, with its bonds.", "film's_making": "The film is modelled by 8 cubic, periodic and stoichiometric cells of 168 atoms, with no surface and no hydrogen of their own. A learned potential cooled each from a melt, at 10 K/ps from 1,900 to 700 K, in a swollen box that it then released, which left it less dense, with wider voids. r²SCAN relaxed the cells to zero pressure, though a cube keeps a shear stress of about 1 GPa, and aged them: it put a vacancy (neutral, and +2) or a proton at each O, or a hydride beside each metal atom, relaxed, undid that and relaxed again, and kept any form that was over 0.04 eV lower with no O–O or metal–metal bond. A wider search can still find lower ones. A sputtered or ALD film isn't made so, and its structure may differ.", "known_errors": "At 30 sites of ten such defects in three compositions, r²SCAN's search was repeated with up to twice the starts and other random shakes. Of their 55 forms, 51 kept their energy within 0.05 eV. The other four differed by 0.3 to 0.5 eV (20 to 35% of r²SCAN's mean gap), two each way, so a search can miss a lower form. In cells four times as large, relaxed again in r²SCAN at the lower cutoff and with no new search, 55 formation energies moved by 0.13 eV, and 39 levels by 0.12 (root mean squares; both about 9% of that gap). Those of charged added O, of two holes and of two trapped electrons moved by up to 0.5. At the same structures, 16 r²SCAN levels differed in VASP by 0.04 eV, and 47 formation energies by 0.08 (root mean squares; 3 and 6% of that gap).", "lab_check": "No energy or level of this defect in an amorphous film was compared with a measurement, so those and their trends with composition are unchecked. In crystals, the enthalpies of making Zn(OH)₂, GaOOH and In(OH)₃ from their metals' oxides and water vapour were compared with measured ones, at 298 K and with r²SCAN's harmonic modes. HSE06's were 20% off (0.14 eV for each H₂O; a root mean square), within our bar of 0.2 eV, DD-PBE0's 19%, HISS's 18% and r²SCAN's 6%. HSE06's changes between metals were off by 97% of the measured changes (0.2 eV), which misses our bar of 50%, mostly as it binds GaOOH's water too weakly. The other hybrids' were about as far off, and r²SCAN's by 25%.", "cell": {"atoms": "In24 Ga24 Zn24 O96", "side_Å": 13.47, "film's_density_g/cm³": 5.24}, "site": "cell 3, site 123, an O that was chosen beside its cell's widest void, though its defect then led to a lower form of the cell", "cell's_gap_eV": {"r²SCAN": 1.14, "HSE06": 2.26, "DD-PBE0": 3.51, "HISS": 3.13, "HSE06, relaxed": 2.33}, "charges": [{"charge": "0", "starting_structures": "157", "it_is": "two hydroxyls", "its_anions": [{"atom": "O", "its_metals_(and_how_many_O_each_has)": "Ga at 1.97 Å (5 O), Zn at 2.06 Å (4 O), In at 2.42 Å (6 O)", "Bader_charge_e": -1.26}, {"atom": "O", "its_metals_(and_how_many_O_each_has)": "Ga at 1.96 Å (5 O), Ga at 1.98 Å (4 O)", "Bader_charge_e": -1.28}], "hydrogen": [{"nearest_O_Å": 0.97, "next_O_Å": 2.32, "between_those_O_Å": 3.12, "nearest_O's_metals": "Ga at 1.96 Å (5 O), Ga at 1.98 Å (4 O)", "other_H_Å": 3.452, "Bader_charge_e": 0.61}, {"nearest_O_Å": 0.969, "next_O_Å": 2.41, "between_those_O_Å": 2.82, "nearest_O's_metals": "Ga at 1.97 Å (5 O), Zn at 2.06 Å (4 O), In at 2.42 Å (6 O)", "other_H_Å": 3.452, "Bader_charge_e": 0.59}], "from_the_chosen_site_Å": 3.83, "film's_change": {"furthest_move": "O by 0.95 Å", "move_over_0.5_Å": "5 O, 2 Ga, 2 Zn and 1 In", "bonds_broken": "1 In–O and 1 Ga–O", "bonds_made": "2 In–O"}, "its_own_atoms'_wavenumbers_cm⁻¹": [3697, 3665, 1067, 860, 769, 508, 490, 449, 391, 328, 268, 192], "formation_energy_eV": {"r²SCAN": -1.31, "HSE06": -1.14, "DD-PBE0": -1.2, "HISS": -1.35, "HSE06, relaxed": -1.13}, "to_add_for_a_free_energy_eV": {"against": "0.01 bar of H₂O"}, "lowest_form_of_the_other_sort": {"it_is": "a whole molecule", "its_anions": [{"atom": "O", "its_metals_(and_how_many_O_each_has)": "Zn at 2.05 Å (5 O)", "Bader_charge_e": -1.26}], "hydrogen": [{"nearest_O_Å": 0.981, "next_O_Å": 1.88, "between_those_O_Å": 2.83, "nearest_O's_metals": "Zn at 2.05 Å (5 O)", "other_H_Å": 1.604, "Bader_charge_e": 0.62}, {"nearest_O_Å": 1.001, "next_O_Å": 1.65, "between_those_O_Å": 2.65, "nearest_O's_metals": "Zn at 2.05 Å (5 O)", "other_H_Å": 1.604, "Bader_charge_e": 0.65}], "from_the_chosen_site_Å": 3.17, "film's_change": {"furthest_move": "In by 0.61 Å", "move_over_0.5_Å": "1 In", "bonds_made": "1 In–O"}, "atoms_within_3.5_Å_xyz": "O 0.00 0.00 0.00; H -0.16 0.97 0.05; H 0.98 -0.16 0.11; Zn -0.95 -0.89 -1.59; O 2.56 -0.64 0.17; O -0.73 2.71 -0.33; O -2.83 -0.19 -1.13; O -1.58 -2.59 -0.42; O -0.96 0.79 -2.80; O 1.54 -0.64 -2.59; Ga 0.83 1.01 -3.06; In -2.27 1.95 -1.70", "its_own_atoms'_wavenumbers_cm⁻¹": [3428, 3008, 1660, 950, 824, 681, 340, 207, 176], "formation_energy_eV": {"r²SCAN": -1.13, "HSE06": -0.85, "DD-PBE0": -0.86, "HISS": -0.88, "HSE06, relaxed": -0.85}, "to_add_for_a_free_energy_eV": {"against": "0.01 bar of H₂O"}}}], "two_hydroxyls_over_the_whole_molecule_eV": {"r²SCAN": -0.18, "HSE06": -0.29, "DD-PBE0": -0.34, "HISS": -0.47, "HSE06, relaxed": -0.28}, "notes": ["Adding this defect and undoing it lowered the cell by 0.40 eV in r²SCAN, so the search began again from the lower cell, in which the chosen O may have moved, and all values are counted from that."], "note_on_the_runs": "A run of rough relaxations has up to four, with the time of all and the steps of the longest.", "run_times": ["rough r²SCAN relaxations of a search, in our DFT code, 135 runs (168 to 171 atoms): 84 to 7,342 s each on 4 vCPUs (AMD EPYC, Intel Xeon).", "relaxations with a learned potential, and not DFT, 3 runs (171 atoms): 5 to 6 s each on one shared H100.", "r²SCAN relaxation and single point, in our DFT code, 5 runs (168 to 171 atoms): 182 to 1,005 s each on 8 vCPUs (AMD EPYC, Intel Xeon).", "single points in HSE06, DD-PBE0, HISS, with the search for lower states, in our DFT code, 3 runs (168 to 171 atoms): 46 to 52 s each on one H100.", "HSE06 relaxation and single point, in our DFT code, 3 runs (168 to 171 atoms): 34 to 44 s each on one H100.", "r²SCAN force constants by finite differences, in our DFT code, 3 runs (168 to 171 atoms): 657 to 1,995 s each on 8 vCPUs (Intel Xeon).", "the molecule H₂O in each method, with its modes, in our DFT code (3 atoms): 365 s on 8 vCPUs (Intel Xeon).", "rough r²SCAN relaxations of a search, in our DFT code (168 atoms): 80 s on 8 vCPUs (AMD EPYC).", "single points in r²SCAN, HSE06, DD-PBE0, HISS, with the search for lower states, in our DFT code (168 atoms): 145 s on one H100.", "single points in HSE06, with the search for lower states, in our DFT code (168 atoms): 44 s on one H100."]}